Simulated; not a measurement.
{"formula": "La2TeO5", "space_group": "P2_1/c", "property": "refractive index and optical absorption", "method": {"name": "r²SCAN by independent particles, moved to HSE06's gap, without excitons, local fields, phonons or spin–orbit coupling", "program": "dft", "known_error": "In our tests on 54 crystals with direct gaps over 1.2 eV, it missed the refractive index measured below the gap by 3% on average, while Abbe numbers were about a quarter too high, and absorption near the edge was often only half the measured."}, "notes": ["The onsets share the error of HSE06's gap. In our tests on 150 semiconductors to which it gave 1 to 4 eV, HSE06 missed the measured gap by 0.3 eV on average, and was up to about 1 eV too narrow in ionic ones.", "Coordinates of k are in the reciprocal axes of the conventional cell.", "The remaining notes are on the crystal's structure and ground state.", "The gap in r²SCAN is typically 20 to 30% too narrow, by our tests."], "structure": {"cell": {"a": 10.164, "b": 7.423, "c": 6.91, "beta": 100.26}, "sites": [["La", "4e", 0.0341, 0.1219, 0.2485], ["La", "4e", 0.3708, 0.13, 0.0776], ["Te", "4e", 0.2847, 0.6014, 0.0945], ["O", "4e", 0.0852, 0.6493, 0.9361], ["O", "4e", 0.1318, 0.1074, 0.9546], ["O", "4e", 0.2859, 0.0758, 0.3874], ["O", "4e", 0.3864, 0.7249, 0.4927], ["O", "4e", 0.4225, 0.0644, 0.7485]], "relaxed_in": "r²SCAN", "starting_structure": "a calculated one from the Alexandria database"}, "values": {"refractive_index_at_long_wavelengths": 2.08, "electronic_permittivity": 4.33, "refractive_index_at_589_nm": 2.14, "refractive_index_at_589_nm_by_polarisation": {"at 35° from c": 2.08, "along b": 2.12, "at 45° from a": 2.2}, "birefringence_at_long_wavelengths": 0.104, "birefringence_at_589_nm": 0.115, "abbe_number": 27, "onset_of_direct_absorption_at_1_per_μm_eV": 4.16, "onset_above_band_gap_eV": 0.15, "onset_of_direct_absorption_at_10_per_μm_eV": 4.6, "direct_absorption_at_589_nm_per_μm": 0, "efficiency_of_an_ideal_solar_cell_0.5_μm_thick_by_direct_absorption_percent": 0.0}, "ground_state": {"method": "r²SCAN", "program": "dft", "energy_above_hull_meV_per_atom": 92, "magnetic_order": "none"}, "notes_on_the_results": {"notes": ["Every transition is moved up by 0.88 eV, which makes the least direct gap 4.09 eV, as in HSE06. The band gap in HSE06 is 4.00 eV, and without phonons nothing is absorbed between the two.", "The transition across r²SCAN's least direct gap, at the zone-boundary point k = (0.5, 0, 0), is forbidden or nearly so: its Kane energy 2|p|²/m is under 0.01 eV. The first transition at that point whose mean Kane energy is 1 eV or more lies 2.06 eV higher.", "The polarisations' onsets lie close together: their spread, from where one reaches 1 per μm to where all do, is 0.07 eV.", "Up to 11 eV, the mean ε₂, smoothed by 0.1 eV, has peaks of 5.8 at 7.3 eV and 5.1 at 9.0 eV.", "Local fields, which are strong in a molecule or a molecular ion, would lower the index most along its bonds, and can halve the birefringence. If p, d or f levels of Te form a band edge, spin–orbit coupling mixes them, which can brighten a weak or forbidden transition, though not one that parity forbids. r²SCAN misplaces the f levels of La, so the transitions from or to them are unreliable."]}, "run_times": {"this_property": ["HSE06 single point with band energies (32 atoms, 12 k-points, bands at 8 k-points): 24 s on 16 vCPUs (AMD EPYC).", "r²SCAN single point with independent-particle optics (32 atoms, 36 k-points, 337 bands, k·p interpolation between the k-points): 72 s on 16 vCPUs (AMD EPYC).", "r²SCAN single point with independent-particle optics (32 atoms, 36 k-points, 1 k-point for the optics, 149 empty bands): 23 s on 16 vCPUs (AMD EPYC).", "Together these used 32 vCPU-minutes."]}}